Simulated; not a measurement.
{"material": "amorphous SiO₂/largely crystalline HfO₂ with an oxide layer of 75% Gd and 25% In", "family": "dipole layers between amorphous silica and largely crystalline hafnia", "design": {"dopant": "Gd", "codopant": "In", "share": 25}, "added_cations_1e14_per_cm2": {"Gd": 5.44, "In": 1.81}, "method": "Learned potentials made this structure. NEP89 quenched the two films, and PET-MAD relaxed them, and then, with every mass set to 25 u, melted the middle of the stack at 5000 K, held it at 3200 K for 4.5 ps, cooled it to 1400 K in 9 ps and then to 100 K, and relaxed it. r²SCAN in VASP at 420 eV (PAW, Γ point, dipole correction) then relaxed it for up to 12 steps, towards 0.12 eV/Å. Atoms tagged 0 stayed where the potentials put them, and those tagged 2 moved as one body. A threshold shift is the vacuum step of a blank, which is the same stack with a layer of HfO₂, less this stack's. The learned potential is poor for open 4f shells, so it melted Y in place of Gd, and only the DFT relaxation tells the two apart. There Gd is trivalent, with its 4f electrons held in the core, so their levels are left out of the gap. Our DFT code has no PAW file of Eu, Gd or Yb with 4f in the core, so VASP calculated these cells. The undoped ones are our DFT code's.", "check_against_measurements": "This method missed its check: for six elements, differences between mean shifts were 0.32 V off, where 0.25 was allowed and predicting no change gives 0.44. That supports a large change's direction, and not its size. The other quantities are unchecked. Measured with Gd alone, in other stacks: about −0.35 V from a cap of unknown dose, though +0.11 V without the gate's silicon overlayer (Caraveo-Frescas et al., Applied Physics Letters, 2012). No measured shift was compared for In.", "limits": "There is no silicon channel, gate metal or fixed charge, and the layer was put at the interface by hand. The potentials have no explicit long-range electrostatics. PET-MAD's energies favour large dipoles more than r²SCAN's do, so it probably exaggerates differences between layers. The slab's free faces can set its gap. The melt's height is fixed by an assumed volume for each oxide, which the added thickness mostly repeats.", "note": "This is one small glass. Its step scatters from glass to glass by 0.6 to 1.2 V, depending on the layer, so only the mean of many is a prediction. A state's shares are of its weight inside VASP's PAW spheres, and another division would give other shares.", "zero_of_the_shifts": "The blank only adds HfO₂ to HfO₂, which should shift nothing, yet its vacuum step lies 0.26 ± 0.05 V from that of the stack with no layer, for an unknown cause. So the zero of these shifts is unsure by about that much, and those from the blank were mostly more negative than the measured ones.", "threshold_shift_of_all_cells_V": {"mean": -0.324, "standard_error": 0.075, "cells": 127, "mean_from_the_stack_with_no_layer": -0.064}, "r2SCAN": {"vacuum_step_hafnia_less_silica_eV": -2.224, "slab_gap_eV": 3.404, "highest_filled_state_shares": {"O": 0.94, "Si": 0.02, "Hf": 0.0, "Gd": 0.03, "In": 0.0}, "lowest_empty_state_shares": {"O": 0.34, "Si": 0.01, "Hf": 0.12, "Gd": 0.05, "In": 0.48}, "threshold_shift_V": 1.476, "largest_force_left_eV_per_angstrom": 0.124, "dopants": {"Gd": {"effective_coordination_number": 5.09, "oxygen_bond_angstrom": 2.265, "share_of_its_oxygens_on_Si": 0.31, "share_of_its_oxygens_on_Hf": 0.69}, "In": {"effective_coordination_number": 4.76, "oxygen_bond_angstrom": 2.114, "share_of_its_oxygens_on_Si": 0.44, "share_of_its_oxygens_on_Hf": 0.56}}, "Si_O_Si_bridges": 42, "oxygens_on_one_Si": 12, "O_O_bonds": 0}, "structure_from_the_learned_potentials": {"cell_angstrom": [10.5, 10.5, 29.0], "elements": "O Si Si O Si Si O O O O O O O O Si Si O Si O O Si O Si O O O O O O O O O Si Si Si Si O Si O O O O O O O O O Si Si Si O O Si O Si Si Si O O Si O Si O O O O O O O O Si O O O O Hf O Hf Hf O O Hf O O Hf O O O O O O O O O Hf O O O O Hf Hf O Hf Hf Hf O O Hf O Hf O O Hf Hf Hf O Hf O Hf Hf O Hf O O O O O O O O O O O O Hf O O Hf O O Hf Hf O O O Gd O O Gd O Gd Gd O O Gd O O Gd In O In O O O", "tags": "00111101010010011110101010000111100000111001111110000100010111100000100121211221211121122222111212121221122221222221121211111112212111122221121211111111111111111111", "positions_angstrom": [[3.792, 8.636, 7.553], [7.759, 6.128, 5.82], [9.123, 1.104, 9.256], [4.957, 9.74, 12.241], [10.385, 8.805, 8.739], [2.065, 9.517, 10.843], [2.529, 9.743, 5.624], [3.972, 5.113, 9.712], [0.84, 8.974, 7.427], [9.616, 7.411, 8.765], [9.82, 1.981, 7.956], [0.315, 0.647, 5.936], [0.892, 8.856, 9.994], [5.934, 2.507, 5.53], [5.158, 8.145, 8.294], [5.409, 0.467, 13.151], [5.832, 1.672, 12.206], [3.134, 1.28, 8.947], [4.232, 0.932, 14.191], [5.305, 6.587, 7.912], [0.311, 9.764, 13.294], [7.894, 6.068, 7.431], [3.131, 3.995, 10.533], [7.062, 10.428, 5.484], [5.814, 2.936, 9.922], [6.581, 5.103, 5.372], [7.075, 1.338, 7.682], [5.059, 8.904, 5.246], [7.426, 7.683, 5.411], [5.204, 8.507, 9.855], [3.034, 8.304, 11.297], [7.543, 1.152, 9.873], [5.691, 3.139, 11.549], [0.003, 4.905, 5.959], [1.467, 10.311, 6.709], [2.9, 5.617, 5.753], [6.392, 8.9, 7.552], [5.436, 4.038, 5.837], [4.103, 3.559, 11.76], [5.269, 7.135, 12.137], [9.994, 1.7, 10.463], [0.161, 3.307, 5.806], [8.515, 2.015, 5.633], [6.651, 4.169, 12.264], [9.368, 0.022, 12.997], [1.36, 10.168, 12.15], [2.728, 2.74, 9.57], [8.322, 0.235, 14.251], [6.192, 1.653, 8.992], [7.073, 1.446, 6.063], [10.377, 5.223, 7.558], [4.625, 1.343, 8.261], [3.629, 8.592, 5.917], [8.959, 5.016, 9.73], [6.535, 8.962, 5.913], [9.963, 1.967, 6.335], [4.356, 5.309, 8.177], [4.482, 2.943, 15.958], [9.2, 5.596, 5.238], [3.399, 2.002, 15.091], [2.957, 0.172, 10.126], [4.66, 8.377, 11.394], [9.361, 10.047, 8.845], [1.372, 5.433, 5.285], [4.016, 4.548, 5.166], [2.956, 5.472, 7.378], [5.168, 4.098, 7.452], [2.117, 0.875, 7.782], [8.607, 1.775, 14.76], [3.246, 7.139, 5.345], [9.157, 5.873, 8.411], [6.731, 0.038, 14.006], [4.32, 7.386, 23.834], [2.483, 6.715, 19.135], [0.822, 10.2, 23.789], [7.251, 6.109, 17.273], [5.97, 5.835, 15.736], [0.822, 3.581, 22.299], [4.322, 8.832, 22.312], [0.918, 3.934, 20.064], [6.074, 4.996, 21.818], [2.732, 4.872, 19.669], [0.603, 8.198, 16.787], [6.609, 3.861, 17.518], [4.321, 3.58, 22.302], [0.2, 8.226, 13.685], [0.68, 5.953, 15.288], [6.073, 10.246, 21.828], [0.821, 4.946, 23.774], [7.819, 10.2, 23.789], [7.824, 4.947, 23.774], [2.572, 4.994, 21.818], [7.928, 3.488, 20.287], [7.672, 5.704, 19.218], [4.193, 7.704, 18.414], [7.819, 2.142, 23.83], [0.542, 0.041, 18.12], [7.819, 7.387, 23.833], [4.149, 8.884, 20.102], [6.07, 6.242, 23.404], [4.268, 5.069, 16.235], [4.319, 2.14, 23.832], [0.822, 8.834, 22.315], [2.513, 10.092, 19.652], [8.698, 3.065, 16.517], [2.572, 2.466, 22.017], [9.572, 7.719, 22.023], [7.821, 8.833, 22.313], [9.57, 10.246, 21.833], [6.125, 4.197, 19.529], [6.07, 7.719, 22.021], [2.57, 10.247, 21.83], [9.57, 6.241, 23.404], [9.57, 0.999, 23.413], [2.571, 6.242, 23.404], [2.994, 9.234, 17.847], [9.507, 4.8, 19.646], [0.821, 2.142, 23.829], [10.118, 8.684, 18.58], [6.07, 0.995, 23.411], [6.055, 7.807, 17.706], [9.53, 7.359, 15.114], [8.694, 5.022, 16.324], [0.823, 8.933, 20.157], [2.758, 1.437, 19.213], [8.08, 6.772, 14.076], [7.632, 1.373, 17.293], [9.57, 2.467, 22.019], [4.325, 10.198, 23.786], [4.826, 5.57, 18.487], [4.322, 4.946, 23.775], [2.605, 1.323, 16.333], [8.602, 7.629, 17.023], [9.5, 3.044, 18.45], [1.375, 6.29, 17.138], [9.572, 4.994, 21.817], [6.069, 2.467, 22.018], [7.82, 3.581, 22.3], [2.572, 7.72, 22.022], [4.279, 3.762, 20.232], [5.619, 1.834, 17.407], [2.571, 0.997, 23.412], [8.434, 9.686, 18.962], [0.821, 7.386, 23.833], [6.041, 2.04, 19.308], [8.153, 1.358, 19.499], [8.7, 9.552, 15.308], [2.342, 2.862, 14.219], [1.837, 4.929, 13.498], [3.254, 6.812, 16.641], [6.19, 5.859, 13.476], [1.228, 2.337, 18.005], [2.284, 4.412, 17.652], [10.379, 6.365, 18.678], [10.216, 3.738, 10.865], [1.798, 4.607, 11.207], [10.478, 3.754, 13.027], [7.243, 9.504, 17.02], [1.715, 9.953, 16.389], [0.107, 2.765, 16.158], [0.262, 2.143, 14.194], [0.87, 0.131, 14.59], [5.359, 0.02, 16.987], [3.813, 5.253, 14.361]]}, "structure_after_r2SCAN": {"cell_angstrom": [10.5, 10.5, 29.0], "elements": "O Si Si O Si Si O O O O O O O O Si Si O Si O O Si O Si O O O O O O O O O Si Si Si Si O Si O O O O O O O O O Si Si Si O O Si O Si Si Si O O Si O Si O O O O O O O O Si O O O O Hf O Hf Hf O O Hf O O Hf O O O O O O O O O Hf O O O O Hf Hf O Hf Hf Hf O O Hf O Hf O O Hf Hf Hf O Hf O Hf Hf O Hf O O O O O O O O O O O O Hf O O Hf O O Hf Hf O O O Gd O O Gd O Gd Gd O O Gd O O Gd In O In O O O", "tags": "00111101010010011110101010000111100000111001111110000100010111100000100121211221211121122222111212121221122221222221121211111112212111122221121211111111111111111111", "positions_angstrom": [[3.792, 8.636, 7.553], [7.759, 6.128, 5.82], [9.144, 1.106, 9.259], [5.092, 9.674, 12.17], [10.415, 8.787, 8.756], [2.151, 9.43, 10.838], [2.529, 9.743, 5.624], [3.999, 5.068, 9.715], [0.84, 8.974, 7.427], [9.624, 7.408, 8.77], [9.82, 1.981, 7.956], [0.315, 0.647, 5.936], [0.95, 8.805, 10.002], [5.934, 2.507, 5.53], [5.158, 8.145, 8.294], [5.547, 0.296, 13.194], [5.809, 1.664, 12.424], [3.145, 1.24, 8.949], [4.401, 0.552, 14.332], [5.305, 6.587, 7.912], [0.5, 9.52, 13.341], [7.894, 6.068, 7.431], [3.153, 3.958, 10.532], [7.062, 10.428, 5.484], [5.734, 2.806, 10.018], [6.581, 5.103, 5.372], [7.075, 1.338, 7.682], [5.059, 8.904, 5.246], [7.426, 7.683, 5.411], [5.264, 8.42, 9.866], [3.127, 8.221, 11.29], [7.554, 1.143, 9.869], [5.682, 3.06, 11.631], [0.003, 4.905, 5.959], [1.467, 10.311, 6.709], [2.9, 5.617, 5.753], [6.392, 8.9, 7.552], [5.436, 4.038, 5.837], [4.098, 3.569, 11.823], [5.337, 7.065, 12.235], [10.0, 1.716, 10.475], [0.161, 3.307, 5.806], [8.515, 2.015, 5.633], [6.725, 4.089, 12.232], [9.554, -0.232, 13.054], [1.505, 10.034, 12.202], [2.753, 2.68, 9.618], [8.486, -0.057, 14.289], [6.187, 1.616, 8.997], [7.073, 1.446, 6.063], [10.377, 5.223, 7.558], [4.625, 1.343, 8.261], [3.629, 8.592, 5.917], [8.956, 5.017, 9.737], [6.535, 8.962, 5.913], [9.963, 1.967, 6.335], [4.356, 5.309, 8.177], [4.709, 2.554, 16.084], [9.2, 5.596, 5.238], [3.601, 1.642, 15.225], [3.007, 0.104, 10.11], [4.753, 8.278, 11.409], [9.413, 10.045, 8.897], [1.372, 5.433, 5.285], [4.016, 4.548, 5.166], [2.956, 5.472, 7.378], [5.168, 4.098, 7.452], [2.117, 0.875, 7.782], [8.77, 1.455, 14.872], [3.246, 7.139, 5.345], [9.157, 5.873, 8.411], [6.911, -0.182, 13.947], [4.565, 6.93, 23.885], [2.707, 6.307, 19.194], [1.067, 9.744, 23.84], [7.572, 5.716, 17.336], [6.249, 5.443, 15.857], [1.067, 3.124, 22.35], [4.567, 8.376, 22.363], [1.165, 3.512, 20.124], [6.319, 4.539, 21.868], [2.99, 4.475, 19.727], [0.853, 7.795, 16.857], [6.809, 3.445, 17.608], [4.566, 3.123, 22.352], [0.402, 7.966, 13.686], [0.928, 5.647, 15.327], [6.319, 9.789, 21.878], [1.066, 4.489, 23.825], [8.064, 9.743, 23.839], [8.069, 4.49, 23.825], [2.817, 4.538, 21.869], [8.152, 3.09, 20.362], [7.918, 5.275, 19.273], [4.427, 7.273, 18.471], [8.064, 1.686, 23.881], [0.76, -0.408, 18.232], [8.064, 6.93, 23.884], [4.392, 8.416, 20.172], [6.316, 5.786, 23.455], [4.552, 4.662, 16.343], [4.564, 1.684, 23.883], [1.067, 8.377, 22.365], [2.756, 9.615, 19.725], [8.924, 2.624, 16.65], [2.817, 2.009, 22.068], [9.817, 7.263, 22.073], [8.066, 8.377, 22.364], [9.815, 9.789, 21.883], [6.358, 3.789, 19.604], [6.316, 7.262, 22.072], [2.816, 9.79, 21.881], [9.816, 5.784, 23.455], [9.815, 0.542, 23.464], [2.816, 5.785, 23.455], [3.229, 8.797, 17.91], [9.744, 4.359, 19.708], [1.066, 1.686, 23.88], [10.367, 8.25, 18.664], [6.316, 0.538, 23.462], [6.304, 7.358, 17.814], [9.817, 7.074, 15.143], [8.98, 4.564, 16.491], [1.069, 8.462, 20.235], [3.018, 0.951, 19.321], [8.332, 6.442, 14.197], [7.85, 0.945, 17.425], [9.815, 2.01, 22.069], [4.57, 9.742, 23.837], [5.005, 5.146, 18.608], [4.567, 4.489, 23.825], [2.816, 0.944, 16.457], [8.883, 7.243, 17.051], [9.719, 2.592, 18.578], [1.616, 5.877, 17.192], [9.817, 4.538, 21.868], [6.314, 2.01, 22.069], [8.065, 3.125, 22.35], [2.817, 7.264, 22.073], [4.517, 3.34, 20.303], [5.845, 1.422, 17.521], [2.816, 0.54, 23.463], [8.675, 9.197, 19.078], [1.066, 6.93, 23.884], [6.266, 1.626, 19.406], [8.373, 0.895, 19.65], [8.841, 9.218, 15.311], [2.58, 2.544, 14.361], [2.143, 4.62, 13.514], [3.505, 6.384, 16.721], [6.323, 5.722, 13.561], [1.458, 1.924, 18.148], [2.517, 4.016, 17.722], [10.619, 5.922, 18.735], [10.171, 3.742, 10.986], [1.824, 4.567, 11.22], [10.722, 3.484, 13.139], [7.472, 9.094, 17.109], [1.937, 9.571, 16.464], [0.318, 2.325, 16.278], [0.483, 1.855, 14.28], [1.052, -0.184, 14.685], [5.561, -0.376, 17.083], [4.118, 4.904, 14.481]]}, "run_times": ["melt and quench of 2 cells with the learned potential PET-MAD, 64 runs (164 atoms): 2,525 to 8,018 s each on 4 vCPUs (AMD EPYC, Intel Xeon).", "r²SCAN relaxation in VASP, 128 runs (164 atoms): 1,011 to 12,956 s each on 16 vCPUs (AMD EPYC, Intel Xeon).", "HSE06 single point in VASP, 4 runs (164 atoms): 1,352 to 2,880 s each on 16 vCPUs (AMD EPYC)."]}